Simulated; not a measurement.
{"formula": "SiTe", "space_group": "Cmc2_1", "property": "one free layer's structure and bands, and the energy to peel it off the crystal", "method": {"name": "r²SCAN+rVV10, with HSE06 for the gap that is marked so", "program": "dft", "known_error": "In our tests its exfoliation energies lay within the wide scatter of measurements for three crystals and 35% under the one measurement for a fourth, the gaps of 11 monolayers were on average a fifth narrower than tunnelling spectra give on a substrate (which itself narrows them), and the ionisation energies of three dichalcogenides were within 0.15 eV of the usual values on a substrate, so that with the narrow gaps their affinities came out 0.4 to 0.6 eV too large, while wide-gap BN's ionisation energy was 1.5 eV too small. Those tests were all without HSE06."}, "notes": ["X lies along the layer's a, and Y along its b.", "The layer's other figures leave out spin–orbit coupling.", "The shortest contact between the crystal's layers is Te–Te.", "The layer was relaxed with about 14 Å of vacuum between its images, keeping its symmetry, and wasn't tested for distortions or unstable vibrations. Its cell is converged to about 0.3% by its stress, with any steps made between relaxations in fixed cells.", "The space group and the ground state are the bulk crystal's, as are the sizes of the errors in the later notes, though their warnings about the method hold for the layer too.", "The remaining notes are on the crystal's structure and ground state.", "Without spin–orbit coupling, a narrow gap in r²SCAN+rVV10 of a compound of Sb, Te, Hg or Tl can be too wide as well as too narrow."], "caution": "Some of these results are doubtful; see the notes after them.", "structure": {"free_layer": {"layer_group_in_its_standard_setting": "pm2_1b", "cell": {"a": 3.814, "b": 4.069, "gamma": 90.0}, "columns": ["element", "x", "y", "height_Å"], "atoms": [["Si", 0.0, 0.5497, -0.609], ["Si", 0.0, 0.0497, 0.609], ["Te", 0.5, 0.4503, -2.215], ["Te", 0.5, 0.9503, 2.215]], "relaxed_in": "r²SCAN+rVV10"}, "bulk_crystal": {"cell": {"a": 3.839, "b": 14.69, "c": 4.066}, "sites": [["Si", "4a", 0, 0.0414, 0], ["Te", "4a", 0, 0.3496, 0.3936]], "relaxed_in": "r²SCAN+rVV10", "starting_structure": "a calculated one from the Alexandria database"}}, "values": {"exfoliation_energy_meV_per_Å2": 19.3, "exfoliation_energy_meV_per_atom": 75, "layer_band_gap_eV": 0.74, "layer_gap_is_direct": true, "layer_valence_top_at": "X", "layer_conduction_bottom_at": "X", "layer_band_gap_hse06_eV": 1.12, "layer_band_gap_with_spin_orbit_eV": 0.74, "layer_ionisation_energy_eV": 4.64, "layer_electron_affinity_eV": 3.9, "layer_magnetic_order": "none", "layer_thickness_between_outermost_nuclei_Å": 4.43, "layer_strain_when_freed_percent": {"least": -0.7, "greatest": 0.1}, "layer_spacing_in_the_crystal_Å": 7.34, "shortest_contact_between_layers_Å": 4.05}, "ground_state": {"method": "r²SCAN+rVV10", "program": "dft", "energy_above_hull_meV_per_atom": 58, "magnetic_order": "none"}, "notes_on_the_results": {"notes": ["Where the edges lie is less sure than the gap, since other valleys may come close.", "In HSE06, by the DFT code, at the same positions and without spin–orbit coupling, the layer's gap is 1.12 eV, direct or nearly so. The crystal's gap in HSE06 is 0.99 eV.", "In the DFT code's r²SCAN+rVV10, the layer's gap is 0.74 eV with spin–orbit coupling and 0.74 eV without.", "The remaining notes are on the crystal's structure and ground state.", "The crystal's relaxation began in space group P2_1 with 4 atoms in the primitive cell, and ended within 0.03 Å of the higher symmetry of space group Cmc2_1."]}, "run_times": {"this_property": ["r²SCAN+rVV10 single point, 6 runs (4 atoms): from 8 s to 14 s (both of those: 320 k-points) on 4 vCPUs (AMD EPYC), summing to 60 s.", "r²SCAN+rVV10 relaxation in a fixed cell, 4 runs (4 atoms, 64 k-points, cell with vacuum): from 15 s (5 steps) to 17 s (6 steps) on 4 vCPUs (AMD EPYC), summing to 63 s.", "r²SCAN+rVV10 single point with band energies, 4 runs (4 atoms, 64 k-points, cell with vacuum): from 13 s (bands at 17 k-points) to 27 s (bands at 108 k-points) on 4 vCPUs (AMD EPYC), summing to 77 s.", "HSE06 single point with band energies, 2 runs (4 atoms): 13 s (50 k-points, bands at 5 k-points) and 17 s (189 k-points, bands at 7 k-points) on 16 vCPUs (AMD EPYC).", "r²SCAN+rVV10+SOC single point with band energies (4 atoms, 40 k-points, bands at 11 k-points, cell with vacuum): 20 s on 4 vCPUs (AMD EPYC).", "Together these used 23 vCPU-minutes."]}}